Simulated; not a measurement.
{"formula": "BaRh", "space_group": "Pnma", "property": "relaxed structure and formation energy", "method": {"name": "r²SCAN", "program": "dft", "known_error": "On alloys and other crystals with few anions or none in our tests, it missed measured formation enthalpies by 0.05 eV per atom and volumes by 1.5% on average. Its competing phases and elements may have used any of our builds. Put on one zero, their energies agreed within 0.13 meV per atom in nine of ten, but about one magnetic run in fifty ended in another state."}, "notes": ["A learned potential took the relaxation's first steps, and DFT finished it. No distortion of lower symmetry was looked for, except any that an order of spins or orbitals brings, so the crystal may be unstable against one.", "The hull is built from a list of measured and predicted phases of these elements, in the same method. Most of those were relaxed by a learned potential and then loosely by DFT, which in a few left the potential's cell as it was.", "In our tests the cohesive energies of 22 transition metals missed by 0.4 eV per atom on average, and a compound carries its elements' errors in proportion.", "The states at the Fermi level are averaged over about 0.1 eV.", "The formation energy is relative to bcc Ba and fcc Rh."], "structure": {"cell": {"a": 8.886, "b": 4.67, "c": 5.803}, "sites": [["Ba", "4c", 0.177, 0.25, 0.0691], ["Rh", "4c", 0.0186, 0.25, 0.555]], "relaxed_in": "r²SCAN", "before_relaxation": {"source": "a calculated one from the Alexandria database", "space_group": "Pnma", "cell": {"a": 8.946, "b": 4.692, "c": 5.92}, "sites": [["Ba", "4c", 0.1774, 0.25, 0.0748], ["Rh", "4c", 0.0203, 0.25, 0.56]]}}, "values": {"formation_energy_eV_per_atom": -0.219, "energy_above_hull_meV_per_atom": 0, "cohesive_energy_eV_per_atom": 3.96, "band_gap_eV": 0.0, "states_at_fermi_level_per_eV_per_atom": 0.45, "unenhanced_sommerfeld_coefficient_mJ_per_K2_per_mol_of_atoms": 1.06, "density_g_per_cm3": 6.63, "volume_Å3_per_atom": 30.1, "magnetic_order": "none", "list_of_orders": [{"order": "spins opposed in half of the Rh–Rh pairs at 4.96 Å (0.2 μB on Rh)", "energy_meV_per_magnetic_atom": -0.3}, {"order": "parallel spins (0.1 μB on Rh)", "energy_meV_per_magnetic_atom": 0}, {"order": "no moments", "energy_meV_per_magnetic_atom": 0.3}], "dimensions_of_bonding": 3, "is_polar": false, "nearest_neighbours_Å": {"Rh–Rh": 2.44, "Ba–Rh": 3.12}, "neighbours": {"Ba": "7 Rh at 3.12 to 3.64 Å and 6 Ba (4 at 3.94 and 2 at 4.00 Å)", "Rh": "2 Rh at 2.44 Å (146° apart) and 7 Ba at 3.12 to 3.64 Å"}, "lowest_mixture_of_other_formulas": [{"formula": "Ba2Rh3", "space_group": "Cmce", "share_of_atoms": 0.714, "formation_energy_eV_per_atom": -0.202, "structure_is_from": "OQMD"}, {"formula": "Ba3Rh", "space_group": "C2/m", "share_of_atoms": 0.286, "formation_energy_eV_per_atom": -0.224, "structure_is_by_analogy": true}], "energy_above_that_mixture_meV_per_atom": -11}, "notes_on_the_results": {"notes": ["Another structure of this formula, one from Alexandria in space group R-3m, lies 4 meV per atom below the crystal, which counts as a tie, and its volume is about 20% larger.", "This is the lowest state found from 14 collinear starts. The list's distances and energies, per Rh, are from rougher runs with fewer k-points, on the structure relaxed from parallel spins. With the two compared states relaxed and with the full k-points, this state lies 1.1 meV per Rh below parallel spins."]}, "run_times": {"relaxation_and_ground_state": ["The learned potential PET-MAD, first guess at the structure, which DFT may not use (8 atoms): 10 s on 4 vCPUs (Intel Xeon).", "r²SCAN single point, 13 runs (8 atoms): from 13 s (120 k-points, light settings) to 1.7 min (120 k-points, spin-polarised, light settings) on 4 vCPUs (Intel Xeon), summing to 9.0 min.", "r²SCAN single point, 11 runs (spin-polarised): from 15 s (16 atoms, 64 k-points, light settings) to 2.0 min (16 atoms, 180 k-points) on 16 vCPUs (Intel Xeon), summing to 5.2 min.", "r²SCAN relaxation, 2 runs (8 atoms, 180 k-points): 16 s (5 steps) and 28 s (spin-polarised, 6 steps) on 16 vCPUs (Intel Xeon).", "r²SCAN single point with band energies (8 atoms, 180 k-points, bands at 170 k-points): 15 s on 16 vCPUs (Intel Xeon).", "Together these used 2.3 vCPU-hours."]}}